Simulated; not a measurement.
{"material": "V₂C on Ga₂AsP(001)", "family": "metallic compounds on III–V and II–VI semiconductors", "design": {"semiconductor": "Ga2AsP", "face": "(001)", "contact": "V2C"}, "name": "V₂C on Ga₂AsP(001)", "semiconductor": "Ga2AsP", "semiconductor_face": "(001)", "contact": "V2C", "contact_structure": "relaxed from COD 1533881", "contact_space_group": "Pbcn", "spin": "none, so any magnetic order is left out", "terminating_element": null, "segregated_element": null, "method": "Periodic cells of alternating semiconductor and contact, each with two interfaces and its own orientation of the contact, which takes the strain. The learned potential PET-MAD chose each cell's endings and arrangement. Our DFT code then relaxed all but the semiconductor's middle in r²SCAN (PAW, 480 eV). A barrier joins r²SCAN's Fermi level to the bulk's HSE06 band edges through the electrostatic potential in that middle, with spin–orbit coupling in the valence edge. It and the interface energy are means of the cell's two interfaces. The interface energy is against the bulk semiconductor and the strained contact, whose strain energy is the learned potential's, at the chemical potentials given, which are in the middle of any range that is left free, and against the pure element for any added atoms. That with no reservoir has each cell at the potentials that favour it least, of those that the two crystals allow with the difference between the two mixed elements held as given. A relaxation has settled once its forces are under 0.12 eV/Å and the next step promises under 0.03 eV, or once they are under 0.35 eV/Å and two steps have gained under 0.03 eV.", "check_against_measurements": {"summary": "This method failed its comparison with measurements on such contacts. Against 47 published barriers of cleanly laid contacts on III–V crystals, nearly all pure metals and two on an antimony-covered face, it was 0.30 eV off (root mean square), and 0.19 eV too low on average. The difference between two contacts on one crystal was 0.22 eV off, which is worse than the 0.17 eV of predicting none, though the difference between two semiconductors under one metal did beat that. These compounds, the ordered alloys and interface energies are unchecked. So these values are this method's, and aren't known to be a real contact's.", "properties": {}}, "notes": ["arsenic's chemical potential is against its layers as r²SCAN relaxed them, which lie much further apart than in grey arsenic", "every interface is clean and at 0 K; the search lets the outer 3 to 4 Å of each crystal mix, which for a reactive metal can take up most or all of the contact, as that may be only 11 Å thick", "the search is short and can miss the lowest arrangement, and the barriers have no image lowering or band bending", "the k-mesh is shifted to leave out the zone's centre, so states at a band's very edge aren't sampled; a negative barrier means that the Fermi level lies in the band, and its size is rough", "VASP supplied the band edges' small steps from the k-mesh to the true extrema, and the spin–orbit shift", "the two mixed elements' chemical potentials differ as the energies of formation of GaAs and GaP do, or as nearly as the contact allows", "Ga₂AsP is an ordered crystal, which stands for the alloy with equal parts"], "caution": "Some of these results are doubtful; see the notes after them.", "electron_barrier_eV": 1.1, "hole_barrier_eV": 0.71, "hse06_band_gap_eV": 1.81, "interface_energy_J_per_m2": 1.3, "interface_energy_with_no_reservoir_J_per_m2": 1.9, "values_are": "means over the cells", "cells_without_a_result": 0, "barrier_standard_error_eV": 0.1, "barrier_standard_error_is": "from these cells' scatter", "chemical_potentials_against_the_elements_eV": {"Ga": -0.44, "As": -0.44, "P": -0.59, "V": -0.45, "C": -0.9}, "cells": [{"contact_face": "(110)", "contact_strains_percent": [5.2, -6.1], "area_angstrom2": 108.1, "formula": "C36As34Ga64P36V84", "electron_barrier_eV": 1.27, "hole_barrier_eV": 0.54, "interface_energy_J_per_m2": 0.95, "rough_electron_barriers_at_the_semiconductors_upper_and_lower_faces_from_the_field_in_its_middle_eV": [1.13, 1.4], "k_mesh": [4, 2, 1], "largest_force_eV_per_angstrom": 0.101, "relaxation_settled": true, "thickest_mixed_layer_angstrom": 0.0, "contact_atoms": 120, "contact_atoms_over_3.6_angstrom_from_the_semiconductors": 56, "structure_from_the_learned_potential": {"lattice_angstrom": [[3.93, 7.861, 0.0], [-11.791, 3.931, 0.0], [-0.261, 0.963, 38.66]], "species": ["V", "C", "C", "V", "V", "V", "V", "V", "C", "C", "C", "C", "V", "V", "V", "C", "C", "C", "C", "V", "C", "C", "V", "V", "V", "V", "V", "V", "V", "V", "V", "V", "V", "V", "V", "V", "P", "P", "P", "P", "P", "P", "Ga", "P", "Ga", "Ga", "Ga", "Ga", "Ga", "Ga", "Ga", "As", "As", "As", "As", "As", "As", "As", "Ga", "Ga", "Ga", "Ga", "Ga", "Ga", "Ga", "P", "P", "P", "P", "P", "P", "P", "Ga", "Ga", "Ga", "Ga", "Ga", "Ga", "Ga", "As", "As", "As", "As", "As", "As", "As", "Ga", "Ga", "Ga", "Ga", "Ga", "Ga", "Ga", "P", "P", "P", "P", "P", "P", "P", "Ga", "Ga", "Ga", "Ga", "Ga", "Ga", "Ga", "As", "As", "As", "As", "As", "As", "As", "Ga", "Ga", "Ga", "Ga", "Ga", "Ga", "Ga", "P", "P", "P", "P", "P", "P", "P", "Ga", "Ga", "Ga", "Ga", "Ga", "Ga", "Ga", "As", "As", "As", "As", "As", "As", "As", "Ga", "Ga", "Ga", "Ga", "Ga", "Ga", "Ga", "P", "P", "P", "P", "P", "P", "P", "Ga", "Ga", "Ga", "Ga", "Ga", "Ga", "Ga", "P", "As", "As", "As", "As", "As", "As", "V", "V", "V", "V", "V", "V", "V", "V", "V", "V", "V", "V", "V", "V", "C", "C", "C", "C", "C", "C", "V", "V", "V", "V", "V", "C", "C", "C", "C", "C", "V", "V", "C", "V", "V", "V", "V", "V", "V", "V", "V", "V", "V", "V", "V", "V", "V", "V", "V", "V", "V", "V", "V", "V", "C", "C", "C", "C", "C", "C", "C", "C", "C", "C", "C", "C", "V", "V", "V", "V", "V", "V", "V", "V", "V", "V", "V", "V", "V", "V", "V", "V", "V", "V"], "cartesian_positions_angstrom": [[-1.0, 3.975, -16.363], [0.21, 5.647, -16.366], [-2.413, 9.6, -16.34], [1.47, 7.279, -16.325], [-7.72, 7.297, -16.314], [-3.611, 7.926, -16.247], [-5.079, 3.375, -16.259], [-10.152, 4.014, -16.241], [-8.979, 5.687, -16.27], [-5.683, 7.658, -16.243], [3.508, 7.649, -16.238], [-3.058, 3.722, -16.222], [1.686, 4.661, -15.502], [-0.928, 8.612, -15.508], [-7.479, 4.715, -15.471], [-2.831, 1.083, -15.39], [-2.104, 6.98, -15.39], [-8.652, 3.062, -15.35], [-8.048, 8.979, -15.362], [-0.812, 1.464, -15.348], [0.459, 3.027, -15.333], [-5.381, 5.014, -15.259], [-3.347, 5.388, -15.265], [-5.978, 9.332, -15.226], [-0.539, 6.027, -14.587], [-3.114, 10.03, -14.544], [-5.672, 6.768, -14.467], [-8.285, 10.71, -14.421], [-2.947, 2.821, -14.385], [-9.747, 6.109, -14.389], [-8.137, 8.018, -13.644], [0.857, 8.045, -13.622], [-0.322, 3.58, -13.572], [-5.765, 4.081, -13.485], [-8.995, 3.668, -13.473], [-2.368, 7.467, -13.433], [1.525, 5.72, -13.386], [-4.965, 1.813, -13.387], [-7.582, 5.73, -13.324], [-4.503, 8.534, -13.342], [-2.266, 4.956, -13.154], [-1.134, 1.347, -13.005], [-6.607, 9.675, -12.491], [1.743, 3.677, -12.333], [-10.938, 4.404, -11.759], [-0.676, 7.846, -11.321], [-7.448, 3.925, -11.292], [-4.539, 3.972, -11.185], [-3.429, 7.873, -11.029], [-7.925, 7.953, -10.95], [-0.188, 3.89, -10.918], [-4.007, 1.943, -9.861], [-7.888, 10.08, -9.795], [-0.063, 5.99, -9.752], [0.079, 1.816, -9.725], [-3.965, 5.886, -9.731], [-7.801, 5.855, -9.735], [-3.88, 9.866, -9.728], [-2.009, 1.872, -8.396], [-5.941, 9.842, -8.354], [1.962, 5.927, -8.331], [-1.99, 5.853, -8.284], [-5.87, 1.972, -8.264], [-9.782, 5.884, -8.272], [-5.885, 5.945, -8.254], [-9.813, 3.918, -6.946], [1.969, 3.948, -6.972], [-5.889, 3.948, -6.937], [-5.896, 7.907, -6.946], [1.946, 7.856, -6.946], [-1.966, 3.859, -6.992], [-1.969, 7.841, -6.945], [-7.861, 3.931, -5.61], [-7.861, 7.862, -5.61], [-3.93, 3.931, -5.61], [-3.93, 7.862, -5.61], [0.0, 0.0, -5.61], [0.0, 3.931, -5.61], [0.0, 7.862, -5.61], [-7.861, 5.896, -4.171], [-7.861, 9.827, -4.171], [-3.93, 5.896, -4.171], [-3.93, 9.827, -4.171], [0.0, 1.965, -4.171], [0.0, 5.896, -4.171], [-3.93, 1.965, -4.171], [-9.826, 5.896, -2.731], [1.965, 5.896, -2.731], [-5.896, 5.896, -2.731], [-5.896, 9.827, -2.731], [-1.965, 1.965, -2.731], [-1.965, 5.896, -2.731], [-1.965, 9.827, -2.731], [-9.826, 3.931, -1.39], [1.965, 3.931, -1.39], [-5.896, 3.931, -1.39], [-5.896, 7.862, -1.39], [1.965, 7.862, -1.39], [-1.965, 3.931, -1.39], [-1.965, 7.862, -1.39], [-7.861, 3.931, -0.048], [-7.861, 7.862, -0.048], [-3.93, 3.931, -0.048], [-3.93, 7.862, -0.048], [0.0, 0.0, -0.048], [0.0, 3.931, -0.048], [0.0, 7.862, -0.048], [-7.861, 5.896, 1.39], [-7.861, 9.827, 1.39], [-3.93, 5.896, 1.39], [-3.93, 9.827, 1.39], [0.0, 1.965, 1.39], [0.0, 5.896, 1.39], [-3.93, 1.965, 1.39], [-9.826, 5.896, 2.83], [1.965, 5.896, 2.83], [-5.896, 5.896, 2.83], [-5.896, 9.827, 2.83], [-1.965, 1.965, 2.83], [-1.965, 5.896, 2.83], [-1.965, 9.827, 2.83], [-9.826, 3.931, 4.172], [1.965, 3.931, 4.172], [-5.896, 3.931, 4.172], [-5.896, 7.862, 4.172], [1.965, 7.862, 4.172], [-1.965, 3.931, 4.172], [-1.965, 7.862, 4.172], [-7.861, 3.931, 5.513], [-7.861, 7.862, 5.513], [-3.93, 3.931, 5.513], [-3.93, 7.862, 5.513], [0.0, 0.0, 5.513], [0.0, 3.931, 5.513], [0.0, 7.862, 5.513], [-7.823, 5.895, 6.926], [-7.905, 9.839, 6.929], [-3.888, 5.893, 6.956], [-3.931, 9.828, 6.948], [-0.027, 1.942, 6.952], [-0.021, 5.923, 6.996], [-3.93, 1.945, 6.965], [-9.799, 5.891, 8.304], [-5.944, 9.848, 8.324], [-5.85, 5.939, 8.358], [-1.961, 9.806, 8.399], [1.96, 5.987, 8.422], [-1.986, 1.898, 8.433], [-1.981, 5.939, 8.48], [-9.785, 7.879, 9.601], [-9.893, 3.948, 9.668], [-5.908, 3.973, 9.69], [-5.84, 7.919, 9.681], [-1.922, 3.873, 9.738], [-2.036, 7.914, 9.888], [1.962, 7.842, 9.972], [0.13, 3.365, 10.9], [-7.925, 3.501, 10.88], [-7.823, 7.702, 10.891], [-3.939, 3.575, 10.976], [-4.077, 8.578, 11.249], [0.128, 0.528, 11.271], [-0.09, 7.516, 11.347], [-3.114, 5.045, 12.752], [-7.601, 9.585, 12.779], [-8.885, 4.885, 12.918], [-2.084, 1.839, 12.966], [0.395, 4.851, 12.984], [-1.972, 9.032, 12.988], [-5.468, 6.321, 13.324], [0.497, 2.261, 13.28], [-4.104, 10.366, 13.286], [-7.714, 7.042, 13.305], [-1.508, 6.515, 13.449], [-4.209, 3.052, 13.462], [2.412, 7.29, 13.469], [-10.823, 3.789, 14.27], [-3.894, 7.848, 14.288], [-1.617, 3.903, 14.357], [0.029, 8.483, 14.381], [-9.344, 8.544, 14.39], [-6.73, 4.478, 14.363], [-3.819, 5.284, 15.06], [-6.462, 9.134, 15.045], [-4.398, 9.529, 15.086], [-5.079, 3.682, 15.176], [0.784, 1.629, 15.187], [1.531, 7.546, 15.244], [-7.794, 7.581, 15.207], [-1.731, 5.643, 15.25], [-8.992, 5.906, 15.261], [0.303, 5.947, 15.28], [-1.212, 1.314, 15.271], [-2.293, 9.882, 15.292], [-6.204, 6.644, 15.956], [-6.762, 10.767, 16.081], [-4.105, 6.933, 16.101], [-7.45, 4.969, 16.112], [-0.808, 8.92, 16.15], [-1.537, 3.004, 16.154], [0.511, 3.317, 16.157], [-8.669, 3.299, 16.102], [1.74, 4.953, 16.202], [-2.061, 7.287, 16.2], [-3.612, 2.768, 16.203], [2.968, 6.597, 16.218], [-5.876, 4.14, 16.998], [-8.498, 7.994, 16.988], [0.708, 8.037, 17.016], [-1.712, 4.724, 17.02], [-4.35, 8.652, 16.938], [-10.908, 4.644, 16.975], [-1.698, 9.34, 17.925], [-8.256, 5.368, 17.907], [0.894, 5.38, 17.946], [-1.475, 2.086, 17.954], [-4.112, 6.017, 17.904], [-6.713, 9.918, 17.92], [-3.752, 3.479, 18.778], [-6.365, 7.385, 18.751], [2.814, 7.388, 18.781], [-1.351, 6.772, 18.754], [-7.901, 2.83, 18.732], [1.279, 2.814, 18.734], [-5.839, 3.209, 18.774], [-8.444, 7.094, 18.782], [0.721, 7.119, 18.793], [-2.575, 5.146, 18.807], [-5.174, 9.051, 18.774], [0.061, 1.191, 18.794], [-2.282, 2.538, 19.728], [-4.91, 6.468, 19.723], [-7.509, 10.38, 19.721], [0.99, 4.456, 19.718], [-1.639, 8.429, 19.705], [-8.196, 4.477, 19.712], [0.432, 8.771, 19.762], [-6.135, 4.846, 19.766], [-8.729, 8.752, 19.752], [-1.105, 4.204, 19.756], [-3.725, 8.13, 19.741], [-10.272, 4.188, 19.744], [-3.38, 5.592, 20.597], [-5.972, 9.5, 20.593], [-0.738, 1.653, 20.598], [0.8, 6.193, 20.55], [-5.777, 2.293, 20.55], [-8.401, 6.202, 20.57], [-3.141, 2.974, 21.513], [-5.74, 6.875, 21.55], [3.452, 6.896, 21.526], [1.011, 3.558, 21.52], [-1.603, 7.494, 21.48], [-8.162, 3.567, 21.504]]}, "structure_relaxed_in_r2scan": {"lattice_angstrom": [[3.93, 7.861, 0.0], [-11.791, 3.931, 0.0], [-0.258, 0.894, 38.57]], "species": ["V", "C", "C", "V", "V", "V", "V", "V", "C", "C", "C", "C", "V", "V", "V", "C", "C", "C", "C", "V", "C", "C", "V", "V", "V", "V", "V", "V", "V", "V", "V", "V", "V", "V", "V", "V", "P", "P", "P", "P", "P", "P", "Ga", "P", "Ga", "Ga", "Ga", "Ga", "Ga", "Ga", "Ga", "As", "As", "As", "As", "As", "As", "As", "Ga", "Ga", "Ga", "Ga", "Ga", "Ga", "Ga", "P", "P", "P", "P", "P", "P", "P", "Ga", "Ga", "Ga", "Ga", "Ga", "Ga", "Ga", "As", "As", "As", "As", "As", "As", "As", "Ga", "Ga", "Ga", "Ga", "Ga", "Ga", "Ga", "P", "P", "P", "P", "P", "P", "P", "Ga", "Ga", "Ga", "Ga", "Ga", "Ga", "Ga", "As", "As", "As", "As", "As", "As", "As", "Ga", "Ga", "Ga", "Ga", "Ga", "Ga", "Ga", "P", "P", "P", "P", "P", "P", "P", "Ga", "Ga", "Ga", "Ga", "Ga", "Ga", "Ga", "As", "As", "As", "As", "As", "As", "As", "Ga", "Ga", "Ga", "Ga", "Ga", "Ga", "Ga", "P", "P", "P", "P", "P", "P", "P", "Ga", "Ga", "Ga", "Ga", "Ga", "Ga", "Ga", "P", "As", "As", "As", "As", "As", "As", "V", "V", "V", "V", "V", "V", "V", "V", "V", "V", "V", "V", "V", "V", "C", "C", "C", "C", "C", "C", "V", "V", "V", "V", "V", "C", "C", "C", "C", "C", "V", "V", "C", "V", "V", "V", "V", "V", "V", "V", "V", "V", "V", "V", "V", "V", "V", "V", "V", "V", "V", "V", "V", "V", "C", "C", "C", "C", "C", "C", "C", "C", "C", "C", "C", "C", "V", "V", "V", "V", "V", "V", "V", "V", "V", "V", "V", "V", "V", "V", "V", "V", "V", "V"], "cartesian_positions_angstrom": [[-1.008, 3.99, -16.316], [0.166, 5.67, -16.282], [-2.439, 9.616, -16.308], [1.417, 7.303, -16.306], [-7.757, 7.352, -16.305], [-3.614, 7.954, -16.301], [-5.123, 3.394, -16.252], [-10.173, 4.063, -16.221], [-8.983, 5.717, -16.212], [-5.7, 7.685, -16.195], [3.47, 7.683, -16.18], [-3.092, 3.747, -16.17], [1.677, 4.721, -15.412], [-0.958, 8.612, -15.453], [-7.486, 4.74, -15.396], [-2.873, 1.093, -15.35], [-2.172, 6.99, -15.362], [-8.677, 3.11, -15.317], [-8.047, 9.016, -15.294], [-0.848, 1.496, -15.31], [0.463, 3.054, -15.275], [-5.422, 5.043, -15.24], [-3.423, 5.401, -15.2], [-5.998, 9.373, -15.216], [-0.642, 6.026, -14.504], [-3.166, 10.03, -14.506], [-5.678, 6.831, -14.398], [-8.321, 10.749, -14.375], [-2.988, 2.837, -14.356], [-9.731, 6.143, -14.351], [-8.011, 7.928, -13.629], [0.764, 8.077, -13.567], [-0.396, 3.623, -13.559], [-5.763, 4.064, -13.49], [-9.004, 3.582, -13.427], [-2.53, 7.552, -13.433], [1.459, 5.782, -13.346], [-5.011, 1.782, -13.347], [-7.547, 5.665, -13.235], [-4.686, 8.718, -13.187], [-2.46, 4.931, -13.056], [-1.232, 1.397, -12.958], [-6.815, 9.846, -12.313], [1.738, 3.744, -12.336], [-10.876, 4.67, -11.975], [-0.717, 7.834, -11.324], [-7.311, 3.917, -11.261], [-4.432, 4.037, -11.2], [-3.412, 7.879, -10.982], [-7.99, 7.877, -10.938], [-0.25, 3.868, -10.925], [-3.988, 1.954, -9.878], [-7.885, 10.022, -9.79], [-0.067, 5.968, -9.758], [0.084, 1.776, -9.759], [-3.966, 5.905, -9.679], [-7.817, 5.812, -9.705], [-3.879, 9.885, -9.71], [-2.005, 1.857, -8.407], [-5.939, 9.844, -8.332], [1.944, 5.918, -8.324], [-1.976, 5.856, -8.252], [-5.849, 1.987, -8.268], [-9.806, 5.869, -8.267], [-5.898, 5.95, -8.225], [-9.818, 3.915, -6.934], [1.969, 3.936, -6.975], [-5.889, 3.95, -6.928], [-5.894, 7.91, -6.933], [1.948, 7.85, -6.948], [-1.962, 3.849, -6.99], [-1.961, 7.854, -6.942], [-7.861, 3.931, -5.61], [-7.861, 7.862, -5.61], [-3.93, 3.931, -5.61], [-3.93, 7.862, -5.61], [0.0, 0.0, -5.61], [0.0, 3.931, -5.61], [0.0, 7.862, -5.61], [-7.861, 5.896, -4.171], [-7.861, 9.827, -4.171], [-3.93, 5.896, -4.171], [-3.93, 9.827, -4.171], [0.0, 1.965, -4.171], [0.0, 5.896, -4.171], [-3.93, 1.965, -4.171], [-9.826, 5.896, -2.731], [1.965, 5.896, -2.731], [-5.896, 5.896, -2.731], [-5.896, 9.827, -2.731], [-1.965, 1.965, -2.731], [-1.965, 5.896, -2.731], [-1.965, 9.827, -2.731], [-9.826, 3.931, -1.39], [1.965, 3.931, -1.39], [-5.896, 3.931, -1.39], [-5.896, 7.862, -1.39], [1.965, 7.862, -1.39], [-1.965, 3.931, -1.39], [-1.965, 7.862, -1.39], [-7.861, 3.931, -0.048], [-7.861, 7.862, -0.048], [-3.93, 3.931, -0.048], [-3.93, 7.862, -0.048], [0.0, 0.0, -0.048], [0.0, 3.931, -0.048], [0.0, 7.862, -0.048], [-7.861, 5.896, 1.39], [-7.861, 9.827, 1.39], [-3.93, 5.896, 1.39], [-3.93, 9.827, 1.39], [0.0, 1.965, 1.39], [0.0, 5.896, 1.39], [-3.93, 1.965, 1.39], [-9.826, 5.896, 2.83], [1.965, 5.896, 2.83], [-5.896, 5.896, 2.83], [-5.896, 9.827, 2.83], [-1.965, 1.965, 2.83], [-1.965, 5.896, 2.83], [-1.965, 9.827, 2.83], [-9.826, 3.931, 4.172], [1.965, 3.931, 4.172], [-5.896, 3.931, 4.172], [-5.896, 7.862, 4.172], [1.965, 7.862, 4.172], [-1.965, 3.931, 4.172], [-1.965, 7.862, 4.172], [-7.861, 3.931, 5.513], [-7.861, 7.862, 5.513], [-3.93, 3.931, 5.513], [-3.93, 7.862, 5.513], [0.0, 0.0, 5.513], [0.0, 3.931, 5.513], [0.0, 7.862, 5.513], [-7.828, 5.895, 6.922], [-7.916, 9.836, 6.933], [-3.91, 5.895, 6.956], [-3.956, 9.826, 6.962], [-0.025, 1.947, 6.95], [-0.025, 5.924, 6.993], [-3.945, 1.948, 6.959], [-9.799, 5.874, 8.305], [-5.974, 9.83, 8.356], [-5.872, 5.923, 8.372], [-1.979, 9.776, 8.404], [1.95, 5.98, 8.43], [-1.994, 1.887, 8.415], [-1.993, 5.959, 8.464], [-9.831, 7.86, 9.612], [-9.89, 3.951, 9.685], [-5.919, 3.942, 9.693], [-5.926, 7.882, 9.709], [-1.933, 3.885, 9.692], [-2.088, 7.898, 9.898], [1.968, 7.849, 9.96], [0.067, 3.352, 10.889], [-7.922, 3.448, 10.886], [-7.935, 7.661, 10.958], [-3.928, 3.585, 10.939], [-4.16, 8.522, 11.262], [0.137, 0.557, 11.274], [-0.076, 7.592, 11.326], [-2.995, 5.181, 12.696], [-7.204, 9.679, 12.81], [-8.711, 4.971, 12.918], [-2.081, 1.859, 12.961], [0.465, 4.94, 12.92], [-1.992, 9.248, 12.948], [-5.289, 5.959, 13.082], [0.396, 2.333, 13.312], [-4.399, 10.311, 13.276], [-7.353, 7.142, 13.333], [-1.416, 6.657, 13.455], [-4.124, 3.236, 13.449], [2.652, 7.345, 13.512], [-10.704, 3.876, 14.324], [-4.047, 7.82, 14.203], [-1.551, 3.931, 14.33], [0.06, 8.535, 14.332], [-9.21, 8.542, 14.3], [-6.663, 4.454, 14.372], [-3.749, 5.314, 15.072], [-6.403, 9.168, 15.133], [-4.357, 9.536, 15.111], [-5.019, 3.692, 15.199], [0.868, 1.703, 15.188], [1.576, 7.584, 15.193], [-7.685, 7.598, 15.217], [-1.665, 5.695, 15.224], [-8.915, 5.969, 15.225], [0.372, 5.977, 15.202], [-1.139, 1.345, 15.261], [-2.283, 9.903, 15.245], [-6.179, 6.655, 16.107], [-6.711, 10.842, 16.099], [-4.078, 6.952, 16.058], [-7.402, 4.986, 16.1], [-0.764, 8.946, 16.11], [-1.491, 3.056, 16.129], [0.562, 3.363, 16.167], [-8.612, 3.324, 16.133], [1.806, 4.982, 16.115], [-2.023, 7.327, 16.184], [-3.561, 2.772, 16.176], [3.014, 6.637, 16.208], [-5.821, 4.166, 16.989], [-8.455, 8.047, 16.982], [0.768, 8.07, 16.984], [-1.628, 4.774, 16.998], [-4.286, 8.659, 16.932], [-10.823, 4.718, 16.996], [-1.717, 9.323, 17.888], [-8.274, 5.377, 17.878], [0.909, 5.371, 17.9], [-1.46, 2.081, 17.911], [-4.087, 6.004, 17.866], [-6.701, 9.921, 17.896], [-3.728, 3.467, 18.707], [-6.35, 7.374, 18.674], [2.829, 7.391, 18.717], [-1.31, 6.76, 18.675], [-7.882, 2.824, 18.668], [1.305, 2.819, 18.696], [-5.814, 3.2, 18.747], [-8.428, 7.11, 18.769], [0.748, 7.116, 18.763], [-2.56, 5.143, 18.783], [-5.169, 9.05, 18.758], [0.072, 1.202, 18.79], [-2.271, 2.528, 19.687], [-4.896, 6.458, 19.677], [-7.499, 10.387, 19.69], [0.99, 4.465, 19.686], [-1.635, 8.404, 19.66], [-8.182, 4.475, 19.676], [0.426, 8.764, 19.764], [-6.128, 4.838, 19.769], [-8.735, 8.764, 19.76], [-1.096, 4.206, 19.756], [-3.714, 8.123, 19.733], [-10.259, 4.202, 19.772], [-3.372, 5.587, 20.577], [-5.962, 9.508, 20.571], [-0.737, 1.662, 20.578], [0.843, 6.201, 20.539], [-5.731, 2.284, 20.509], [-8.34, 6.212, 20.547], [-3.191, 2.93, 21.461], [-5.79, 6.844, 21.497], [3.412, 6.872, 21.49], [1.002, 3.513, 21.477], [-1.641, 7.412, 21.428], [-8.188, 3.529, 21.456]]}}, {"contact_face": "(011)", "contact_strains_percent": [5.8, -0.8], "area_angstrom2": 108.1, "formula": "C39As35Ga64P35V87", "electron_barrier_eV": 1.12, "hole_barrier_eV": 0.69, "interface_energy_J_per_m2": 1.57, "k_mesh": [4, 2, 1], "largest_force_eV_per_angstrom": 0.053, "relaxation_settled": true, "thickest_mixed_layer_angstrom": 0.2, "contact_atoms": 126, "contact_atoms_over_3.6_angstrom_from_the_semiconductors": 77, "structure_from_the_learned_potential": {"lattice_angstrom": [[3.93, 7.861, 0.0], [-11.791, 3.931, 0.0], [1.774, -1.787, 39.535]], "species": ["C", "C", "C", "C", "V", "V", "V", "V", "V", "V", "C", "C", "C", "V", "V", "V", "V", "V", "V", "C", "C", "V", "V", "V", "V", "V", "V", "Ga", "P", "V", "V", "P", "P", "P", "P", "P", "P", "Ga", "Ga", "Ga", "Ga", "Ga", "Ga", "Ga", "As", "As", "As", "As", "As", "As", "As", "Ga", "Ga", "Ga", "Ga", "Ga", "Ga", "Ga", "P", "P", "P", "P", "P", "P", "P", "Ga", "Ga", "Ga", "Ga", "Ga", "Ga", "Ga", "As", "As", "As", "As", "As", "As", "As", "Ga", "Ga", "Ga", "Ga", "Ga", "Ga", "Ga", "P", "P", "P", "P", "P", "P", "P", "Ga", "Ga", "Ga", "Ga", "Ga", "Ga", "Ga", "As", "As", "As", "As", "As", "As", "As", "Ga", "Ga", "Ga", "Ga", "Ga", "Ga", "Ga", "P", "P", "P", "P", "P", "P", "P", "Ga", "Ga", "Ga", "Ga", "Ga", "Ga", "Ga", "As", "As", "As", "As", "As", "As", "As", "Ga", "Ga", "Ga", "Ga", "Ga", "Ga", "Ga", "P", "P", "P", "P", "P", "P", "P", "Ga", "Ga", "Ga", "Ga", "Ga", "Ga", "Ga", "As", "As", "As", "As", "As", "V", "As", "As", "V", "V", "V", "V", "V", "V", "C", "V", "V", "V", "V", "V", "V", "C", "C", "C", "V", "V", "V", "C", "V", "V", "V", "C", "C", "C", "V", "V", "V", "V", "V", "V", "C", "C", "C", "C", "V", "V", "V", "V", "V", "V", "C", "C", "C", "V", "V", "V", "V", "V", "V", "C", "C", "C", "V", "V", "V", "V", "V", "V", "C", "C", "C", "V", "V", "V", "V", "V", "V", "C", "C", "C", "V", "V", "V", "V", "V", "V", "C", "C", "C", "V", "V", "V", "V", "V", "V", "C", "C", "C", "V", "V", "V", "V", "V", "V"], "cartesian_positions_angstrom": [[-5.465, 2.512, -16.108], [-6.88, 4.617, -16.079], [0.989, 6.585, -16.029], [-8.226, 6.744, -15.994], [3.06, 6.402, -15.877], [-3.464, 2.438, -15.902], [-6.107, 6.409, -15.797], [-0.713, 1.199, -15.705], [-3.426, 5.199, -15.506], [-6.124, 9.186, -15.267], [-10.501, 5.097, -15.302], [-1.352, 4.992, -15.208], [-3.98, 9.029, -15.185], [0.661, 4.982, -14.885], [-8.502, 5.062, -14.876], [-1.936, 8.93, -14.864], [-5.746, 3.948, -14.636], [0.966, 7.888, -14.463], [-8.423, 7.8, -14.284], [-4.842, 5.715, -14.269], [-7.796, 9.657, -14.193], [-1.48, 3.267, -14.154], [-6.922, 11.408, -14.064], [-3.96, 7.444, -13.98], [0.978, 2.322, -13.733], [-1.534, 6.166, -13.674], [-4.247, 10.334, -13.68], [-3.937, 2.397, -13.406], [-1.023, 0.983, -13.349], [-6.313, 6.365, -13.21], [2.504, 6.425, -13.137], [1.56, 4.347, -12.693], [-5.571, 8.554, -12.662], [-9.331, 4.473, -12.589], [-2.071, 8.189, -12.551], [-6.003, 4.077, -12.305], [-2.179, 4.373, -12.242], [0.202, 7.653, -11.714], [-7.843, 7.87, -11.544], [-11.531, 3.915, -11.38], [-3.893, 7.871, -11.082], [-0.183, 3.904, -11.041], [-4.068, 3.957, -10.899], [-7.82, 3.946, -10.866], [-7.864, 9.778, -9.92], [-3.9, 1.765, -9.878], [0.0, 5.976, -9.802], [0.02, 1.862, -9.789], [-7.859, 6.056, -9.724], [-3.959, 5.958, -9.584], [-3.95, 9.791, -9.592], [1.974, 5.898, -8.383], [-1.983, 1.897, -8.358], [-5.813, 1.916, -8.311], [-9.833, 5.925, -8.304], [-5.982, 9.822, -8.293], [-1.91, 5.903, -8.271], [-5.942, 5.952, -8.221], [-9.84, 3.942, -6.974], [1.961, 3.957, -6.978], [-5.885, 3.918, -6.978], [-5.919, 7.897, -6.911], [1.975, 7.829, -6.976], [-1.955, 3.888, -6.996], [-1.952, 7.854, -6.93], [-7.861, 3.931, -5.61], [-7.861, 7.862, -5.61], [-3.93, 3.931, -5.61], [-3.93, 7.862, -5.61], [0.0, 0.0, -5.61], [0.0, 3.931, -5.61], [0.0, 7.862, -5.61], [-7.861, 5.896, -4.171], [-7.861, 9.827, -4.171], [-3.93, 5.896, -4.171], [-3.93, 9.827, -4.171], [0.0, 1.965, -4.171], [0.0, 5.896, -4.171], [-3.93, 1.965, -4.171], [-9.826, 5.896, -2.731], [1.965, 5.896, -2.731], [-5.896, 5.896, -2.731], [-5.896, 9.827, -2.731], [-1.965, 1.965, -2.731], [-1.965, 5.896, -2.731], [-1.965, 9.827, -2.731], [-9.826, 3.931, -1.39], [1.965, 3.931, -1.39], [-5.896, 3.931, -1.39], [-5.896, 7.862, -1.39], [1.965, 7.862, -1.39], [-1.965, 3.931, -1.39], [-1.965, 7.862, -1.39], [-7.861, 3.931, -0.048], [-7.861, 7.862, -0.048], [-3.93, 3.931, -0.048], [-3.93, 7.862, -0.048], [0.0, 0.0, -0.048], [0.0, 3.931, -0.048], [0.0, 7.862, -0.048], [-7.861, 5.896, 1.39], [-7.861, 9.827, 1.39], [-3.93, 5.896, 1.39], [-3.93, 9.827, 1.39], [0.0, 1.965, 1.39], [0.0, 5.896, 1.39], [-3.93, 1.965, 1.39], [-9.826, 5.896, 2.83], [1.965, 5.896, 2.83], [-5.896, 5.896, 2.83], [-5.896, 9.827, 2.83], [-1.965, 1.965, 2.83], [-1.965, 5.896, 2.83], [-1.965, 9.827, 2.83], [-9.826, 3.931, 4.172], [1.965, 3.931, 4.172], [-5.896, 3.931, 4.172], [-5.896, 7.862, 4.172], [1.965, 7.862, 4.172], [-1.965, 3.931, 4.172], [-1.965, 7.862, 4.172], [-7.861, 3.931, 5.513], [-7.861, 7.862, 5.513], [-3.93, 3.931, 5.513], [-3.93, 7.862, 5.513], [0.0, 0.0, 5.513], [0.0, 3.931, 5.513], [0.0, 7.862, 5.513], [-7.842, 5.882, 6.937], [-7.834, 9.829, 6.954], [-3.925, 5.897, 6.977], [-3.916, 9.827, 6.983], [-0.017, 1.951, 6.944], [0.008, 5.91, 6.943], [-3.99, 1.971, 6.948], [-2.029, 1.942, 8.338], [1.979, 5.953, 8.362], [-1.938, 5.978, 8.397], [-9.81, 5.837, 8.332], [-5.901, 5.878, 8.406], [-5.88, 9.853, 8.412], [-1.974, 9.796, 8.472], [1.961, 3.901, 9.598], [-1.94, 3.958, 9.632], [-5.84, 7.864, 9.721], [1.904, 7.885, 9.723], [-1.93, 7.864, 9.889], [-5.986, 3.914, 9.85], [-9.87, 3.95, 9.798], [-3.883, 3.913, 10.958], [-7.884, 7.892, 10.892], [0.038, 3.367, 10.863], [-0.076, 0.477, 11.1], [-3.94, 7.886, 11.249], [0.04, 7.703, 11.381], [-7.988, 4.027, 11.273], [-8.568, 9.927, 12.243], [-2.79, 2.153, 12.544], [-7.9, 6.114, 12.644], [-3.361, 5.702, 12.707], [-5.078, 10.133, 13.013], [-0.186, 2.156, 13.124], [0.494, 4.545, 13.166], [-1.895, 8.986, 13.31], [1.839, 7.86, 13.447], [-4.769, 3.625, 13.523], [-7.084, 8.404, 13.545], [-4.199, 7.866, 13.801], [-7.238, 11.22, 13.876], [-1.926, 3.993, 14.008], [-10.49, 5.136, 14.129], [-0.581, 6.835, 14.26], [-7.048, 2.916, 14.53], [-9.607, 6.824, 14.366], [2.355, 5.567, 14.616], [-6.665, 5.793, 14.746], [-3.861, 1.683, 14.839], [-5.98, 7.649, 14.952], [-3.626, 3.673, 15.078], [2.963, 7.438, 15.045], [-3.328, 5.689, 15.27], [-0.386, 1.482, 15.376], [-5.417, 9.536, 15.454], [-1.423, 5.26, 15.452], [-9.291, 4.491, 15.671], [0.161, 4.213, 15.669], [-2.656, 8.42, 15.77], [-7.233, 4.302, 15.934], [-0.624, 8.036, 15.981], [2.144, 4.139, 16.02], [-7.677, 7.991, 16.192], [1.37, 7.79, 16.21], [-5.188, 3.992, 16.28], [-2.415, 3.256, 16.603], [-5.101, 7.052, 16.637], [-7.779, 10.75, 16.622], [-5.773, 10.881, 16.905], [-0.379, 2.781, 16.902], [-3.056, 6.752, 16.932], [-4.318, 8.826, 16.94], [-7.585, 2.773, 17.275], [-10.108, 6.51, 17.174], [-1.09, 6.406, 17.021], [-0.81, 9.397, 17.595], [-7.388, 5.513, 17.575], [1.736, 5.444, 17.573], [-6.676, 7.352, 17.87], [2.482, 7.277, 17.86], [-4.029, 3.386, 17.864], [-5.922, 9.211, 18.142], [-0.704, 1.271, 18.156], [-3.383, 5.269, 18.2], [-3.264, 8.029, 18.473], [-9.839, 4.083, 18.511], [-0.588, 4.006, 18.483], [-2.463, 9.853, 18.775], [-9.006, 5.904, 18.763], [0.093, 5.873, 18.706], [-8.282, 7.74, 19.012], [0.84, 7.693, 18.98], [-5.635, 3.794, 19.051], [-5.556, 6.624, 19.454], [-8.203, 10.519, 19.43], [-2.923, 2.67, 19.417], [-6.139, 10.402, 19.746], [-0.874, 2.514, 19.735], [-3.506, 6.491, 19.767], [-4.06, 10.295, 20.036], [1.204, 2.428, 19.996], [-1.429, 6.306, 19.979], [-7.971, 5.182, 20.348], [1.171, 5.154, 20.335], [-1.434, 9.084, 20.326], [-8.539, 8.958, 20.608], [0.633, 8.959, 20.571], [-5.913, 5.048, 20.626], [-6.476, 8.823, 20.908], [-1.254, 0.948, 20.872], [-3.87, 4.913, 20.921], [-3.741, 7.684, 21.365], [-10.302, 3.814, 21.274], [-1.12, 3.78, 21.306], [-9.527, 5.628, 21.569], [-0.361, 5.595, 21.584], [-2.972, 9.518, 21.582], [-8.788, 7.476, 21.897], [0.404, 7.441, 21.83], [-6.198, 3.544, 21.951], [-6.125, 6.296, 22.181], [3.014, 6.265, 22.17], [-3.522, 2.342, 22.188], [-5.336, 8.094, 22.522], [-0.138, 0.247, 22.42], [-2.725, 4.185, 22.465], [0.629, 2.069, 22.694], [-1.967, 6.008, 22.737], [-4.586, 9.906, 22.711], [-8.433, 4.973, 23.178], [0.726, 4.92, 23.235], [-1.826, 8.827, 23.166]]}, "structure_relaxed_in_r2scan": {"lattice_angstrom": [[3.93, 7.861, 0.0], [-11.791, 3.931, 0.0], [1.919, -1.858, 39.537]], "species": ["C", "C", "C", "C", "V", "V", "V", "V", "V", "V", "C", "C", "C", "V", "V", "V", "V", "V", "V", "C", "C", "V", "V", "V", "V", "V", "V", "Ga", "P", "V", "V", "P", "P", "P", "P", "P", "P", "Ga", "Ga", "Ga", "Ga", "Ga", "Ga", "Ga", "As", "As", "As", "As", "As", "As", "As", "Ga", "Ga", "Ga", "Ga", "Ga", "Ga", "Ga", "P", "P", "P", "P", "P", "P", "P", "Ga", "Ga", "Ga", "Ga", "Ga", "Ga", "Ga", "As", "As", "As", "As", "As", "As", "As", "Ga", "Ga", "Ga", "Ga", "Ga", "Ga", "Ga", "P", "P", "P", "P", "P", "P", "P", "Ga", "Ga", "Ga", "Ga", "Ga", "Ga", "Ga", "As", "As", "As", "As", "As", "As", "As", "Ga", "Ga", "Ga", "Ga", "Ga", "Ga", "Ga", "P", "P", "P", "P", "P", "P", "P", "Ga", "Ga", "Ga", "Ga", "Ga", "Ga", "Ga", "As", "As", "As", "As", "As", "As", "As", "Ga", "Ga", "Ga", "Ga", "Ga", "Ga", "Ga", "P", "P", "P", "P", "P", "P", "P", "Ga", "Ga", "Ga", "Ga", "Ga", "Ga", "Ga", "As", "As", "As", "As", "As", "V", "As", "As", "V", "V", "V", "V", "V", "V", "C", "V", "V", "V", "V", "V", "V", "C", "C", "C", "V", "V", "V", "C", "V", "V", "V", "C", "C", "C", "V", "V", "V", "V", "V", "V", "C", "C", "C", "C", "V", "V", "V", "V", "V", "V", "C", "C", "C", "V", "V", "V", "V", "V", "V", "C", "C", "C", "V", "V", "V", "V", "V", "V", "C", "C", "C", "V", "V", "V", "V", "V", "V", "C", "C", "C", "V", "V", "V", "V", "V", "V", "C", "C", "C", "V", "V", "V", "V", "V", "V", "C", "C", "C", "V", "V", "V", "V", "V", "V"], "cartesian_positions_angstrom": [[-5.638, 2.583, -16.169], [-7.05, 4.697, -16.117], [0.825, 6.615, -16.052], [-8.378, 6.813, -16.021], [2.9, 6.472, -15.893], [-3.62, 2.508, -15.957], [-6.285, 6.5, -15.827], [-0.886, 1.225, -15.769], [-3.572, 5.244, -15.57], [-6.259, 9.238, -15.305], [-10.671, 5.163, -15.318], [-1.519, 5.027, -15.233], [-4.103, 9.101, -15.187], [0.504, 4.966, -14.96], [-8.658, 5.138, -14.919], [-2.058, 8.962, -14.973], [-5.893, 4.031, -14.715], [0.776, 7.997, -14.525], [-8.506, 7.858, -14.293], [-4.926, 5.801, -14.297], [-7.909, 9.727, -14.221], [-1.754, 3.277, -14.228], [-7.091, 11.5, -13.985], [-3.946, 7.486, -13.946], [0.795, 2.425, -13.8], [-1.62, 6.227, -13.733], [-4.414, 10.468, -13.78], [-4.278, 2.472, -13.463], [-1.192, 1.1, -13.42], [-6.383, 6.44, -13.244], [2.32, 6.575, -13.235], [1.452, 4.434, -12.748], [-5.604, 8.607, -12.674], [-9.398, 4.6, -12.647], [-1.862, 8.296, -12.629], [-6.007, 4.173, -12.326], [-2.166, 4.442, -12.228], [0.346, 7.634, -11.523], [-7.923, 7.908, -11.529], [-11.752, 3.828, -11.356], [-3.804, 7.873, -11.195], [-0.2, 3.927, -11.04], [-4.056, 3.999, -10.918], [-7.873, 3.947, -10.933], [-7.862, 9.746, -9.834], [-3.875, 1.814, -9.85], [-0.007, 5.946, -9.702], [-0.005, 1.852, -9.812], [-7.864, 6.043, -9.743], [-3.951, 6.006, -9.604], [-3.943, 9.777, -9.657], [1.979, 5.889, -8.32], [-1.972, 1.925, -8.33], [-5.821, 1.935, -8.328], [-9.845, 5.91, -8.321], [-5.946, 9.793, -8.288], [-1.944, 5.915, -8.238], [-5.945, 5.96, -8.24], [-9.832, 3.932, -6.978], [1.96, 3.932, -6.959], [-5.886, 3.93, -6.98], [-5.908, 7.885, -6.9], [1.979, 7.847, -6.955], [-1.955, 3.905, -6.966], [-1.956, 7.878, -6.925], [-7.861, 3.931, -5.61], [-7.861, 7.862, -5.61], [-3.93, 3.931, -5.61], [-3.93, 7.862, -5.61], [0.0, 0.0, -5.61], [0.0, 3.931, -5.61], [0.0, 7.862, -5.61], [-7.861, 5.896, -4.171], [-7.861, 9.827, -4.171], [-3.93, 5.896, -4.171], [-3.93, 9.827, -4.171], [0.0, 1.965, -4.171], [0.0, 5.896, -4.171], [-3.93, 1.965, -4.171], [-9.826, 5.896, -2.731], [1.965, 5.896, -2.731], [-5.896, 5.896, -2.731], [-5.896, 9.827, -2.731], [-1.965, 1.965, -2.731], [-1.965, 5.896, -2.731], [-1.965, 9.827, -2.731], [-9.826, 3.931, -1.39], [1.965, 3.931, -1.39], [-5.896, 3.931, -1.39], [-5.896, 7.862, -1.39], [1.965, 7.862, -1.39], [-1.965, 3.931, -1.39], [-1.965, 7.862, -1.39], [-7.861, 3.931, -0.048], [-7.861, 7.862, -0.048], [-3.93, 3.931, -0.048], [-3.93, 7.862, -0.048], [0.0, 0.0, -0.048], [0.0, 3.931, -0.048], [0.0, 7.862, -0.048], [-7.861, 5.896, 1.39], [-7.861, 9.827, 1.39], [-3.93, 5.896, 1.39], [-3.93, 9.827, 1.39], [0.0, 1.965, 1.39], [0.0, 5.896, 1.39], [-3.93, 1.965, 1.39], [-9.826, 5.896, 2.83], [1.965, 5.896, 2.83], [-5.896, 5.896, 2.83], [-5.896, 9.827, 2.83], [-1.965, 1.965, 2.83], [-1.965, 5.896, 2.83], [-1.965, 9.827, 2.83], [-9.826, 3.931, 4.172], [1.965, 3.931, 4.172], [-5.896, 3.931, 4.172], [-5.896, 7.862, 4.172], [1.965, 7.862, 4.172], [-1.965, 3.931, 4.172], [-1.965, 7.862, 4.172], [-7.861, 3.931, 5.513], [-7.861, 7.862, 5.513], [-3.93, 3.931, 5.513], [-3.93, 7.862, 5.513], [0.0, 0.0, 5.513], [0.0, 3.931, 5.513], [0.0, 7.862, 5.513], [-7.839, 5.886, 6.929], [-7.833, 9.829, 6.956], [-3.909, 5.897, 6.971], [-3.92, 9.827, 6.973], [-0.002, 1.956, 6.943], [0.02, 5.91, 6.943], [-3.985, 1.971, 6.944], [-2.014, 1.948, 8.33], [1.987, 5.939, 8.377], [-1.923, 5.97, 8.401], [-9.794, 5.84, 8.348], [-5.894, 5.887, 8.39], [-5.876, 9.857, 8.42], [-1.979, 9.789, 8.461], [1.99, 3.902, 9.621], [-1.93, 3.952, 9.634], [-5.815, 7.857, 9.717], [1.941, 7.891, 9.716], [-1.895, 7.858, 9.885], [-5.997, 3.923, 9.794], [-9.85, 3.953, 9.806], [-3.916, 3.908, 10.911], [-7.838, 7.911, 10.918], [0.049, 3.35, 10.856], [-0.057, 0.496, 11.094], [-3.904, 7.852, 11.228], [0.099, 7.681, 11.374], [-7.949, 3.995, 11.292], [-8.659, 9.949, 12.258], [-2.811, 2.192, 12.466], [-7.963, 6.101, 12.644], [-3.479, 5.656, 12.677], [-5.142, 10.042, 12.924], [-0.177, 2.169, 13.142], [0.471, 4.589, 13.12], [-1.939, 8.95, 13.306], [1.938, 7.971, 13.406], [-4.82, 3.608, 13.521], [-7.204, 8.359, 13.533], [-4.222, 7.837, 13.828], [-7.212, 11.186, 13.914], [-1.958, 3.983, 13.984], [-10.49, 5.119, 14.098], [-0.57, 6.938, 14.225], [-7.065, 2.906, 14.489], [-9.642, 6.822, 14.407], [2.333, 5.596, 14.635], [-6.688, 5.772, 14.712], [-3.844, 1.694, 14.783], [-6.04, 7.656, 14.92], [-3.615, 3.682, 15.067], [2.948, 7.439, 15.034], [-3.318, 5.694, 15.245], [-0.407, 1.473, 15.372], [-5.474, 9.562, 15.412], [-1.393, 5.416, 15.27], [-9.288, 4.516, 15.662], [0.097, 4.207, 15.614], [-2.727, 8.441, 15.75], [-7.246, 4.292, 15.901], [-0.653, 8.052, 15.928], [2.072, 4.155, 16.006], [-7.73, 8.043, 16.165], [1.378, 7.884, 16.235], [-5.192, 4.002, 16.26], [-2.5, 3.025, 16.61], [-5.147, 7.039, 16.59], [-7.787, 10.735, 16.614], [-5.78, 10.889, 16.891], [-0.418, 2.786, 16.875], [-3.063, 6.735, 16.916], [-4.362, 8.819, 16.902], [-7.61, 2.767, 17.251], [-10.158, 6.53, 17.176], [-1.082, 6.411, 16.948], [-0.863, 9.374, 17.556], [-7.411, 5.498, 17.565], [1.674, 5.424, 17.559], [-6.7, 7.334, 17.827], [2.445, 7.255, 17.838], [-4.081, 3.364, 17.841], [-5.946, 9.188, 18.12], [-0.706, 1.254, 18.143], [-3.373, 5.242, 18.186], [-3.296, 8.005, 18.456], [-9.893, 4.092, 18.48], [-0.676, 4.02, 18.422], [-2.496, 9.845, 18.758], [-9.026, 5.92, 18.74], [0.054, 5.876, 18.69], [-8.287, 7.758, 18.977], [0.804, 7.703, 18.955], [-5.675, 3.798, 19.026], [-5.583, 6.63, 19.426], [-8.23, 10.52, 19.398], [-2.964, 2.685, 19.402], [-6.161, 10.39, 19.714], [-0.909, 2.524, 19.693], [-3.534, 6.47, 19.738], [-4.087, 10.29, 20.017], [1.174, 2.459, 19.961], [-1.451, 6.322, 19.959], [-7.983, 5.148, 20.305], [1.162, 5.141, 20.313], [-1.452, 9.061, 20.3], [-8.548, 8.961, 20.596], [0.611, 8.963, 20.542], [-5.931, 5.059, 20.61], [-6.485, 8.817, 20.902], [-1.272, 0.952, 20.832], [-3.9, 4.899, 20.911], [-3.769, 7.67, 21.346], [-10.317, 3.799, 21.24], [-1.163, 3.775, 21.262], [-9.543, 5.613, 21.516], [-0.392, 5.581, 21.55], [-2.998, 9.51, 21.549], [-8.791, 7.452, 21.867], [0.401, 7.428, 21.792], [-6.223, 3.531, 21.917], [-6.176, 6.3, 22.16], [2.966, 6.246, 22.161], [-3.537, 2.339, 22.144], [-5.345, 8.088, 22.523], [-0.16, 0.234, 22.367], [-2.748, 4.194, 22.444], [0.628, 2.047, 22.661], [-1.98, 6.001, 22.744], [-4.591, 9.904, 22.723], [-8.437, 4.964, 23.135], [0.705, 4.892, 23.187], [-1.862, 8.833, 23.123]]}}, {"contact_face": "(111)", "contact_strains_percent": [6.7, -2.9], "area_angstrom2": 92.7, "formula": "C32As31Ga54P30V75", "electron_barrier_eV": 0.92, "hole_barrier_eV": 0.89, "interface_energy_J_per_m2": 1.39, "rough_electron_barriers_at_the_semiconductors_upper_and_lower_faces_from_the_field_in_its_middle_eV": [1.03, 0.81], "k_mesh": [4, 2, 1], "largest_force_eV_per_angstrom": 0.102, "relaxation_settled": true, "thickest_mixed_layer_angstrom": 0.1, "contact_atoms": 107, "contact_atoms_over_3.6_angstrom_from_the_semiconductors": 62, "structure_from_the_learned_potential": {"lattice_angstrom": [[7.861, 0.0, 0.0], [0.0, 11.792, 0.0], [0.016, -3.71, 39.53]], "species": ["V", "V", "V", "V", "V", "V", "V", "V", "C", "C", "C", "C", "V", "V", "V", "V", "C", "C", "C", "C", "V", "V", "V", "V", "V", "V", "V", "V", "P", "V", "P", "P", "P", "P", "P", "Ga", "Ga", "Ga", "Ga", "Ga", "Ga", "As", "As", "As", "As", "As", "As", "Ga", "Ga", "Ga", "Ga", "Ga", "Ga", "P", "P", "P", "P", "P", "P", "Ga", "Ga", "Ga", "Ga", "Ga", "Ga", "As", "As", "As", "As", "As", "As", "Ga", "Ga", "Ga", "Ga", "Ga", "Ga", "P", "P", "P", "P", "P", "P", "Ga", "Ga", "Ga", "Ga", "Ga", "Ga", "As", "As", "As", "As", "As", "As", "Ga", "Ga", "Ga", "Ga", "Ga", "Ga", "P", "P", "P", "P", "P", "P", "Ga", "Ga", "Ga", "Ga", "Ga", "Ga", "As", "As", "As", "As", "As", "As", "Ga", "Ga", "Ga", "Ga", "Ga", "Ga", "P", "P", "P", "P", "P", "P", "Ga", "Ga", "Ga", "Ga", "Ga", "Ga", "As", "As", "As", "As", "As", "As", "V", "As", "V", "V", "V", "V", "V", "V", "V", "V", "V", "V", "V", "V", "V", "C", "C", "C", "V", "C", "V", "V", "V", "C", "C", "C", "C", "V", "V", "V", "V", "V", "V", "V", "V", "V", "V", "V", "V", "C", "C", "C", "C", "V", "V", "V", "V", "C", "C", "C", "C", "V", "V", "V", "V", "V", "V", "V", "V", "V", "V", "V", "V", "C", "C", "C", "C", "V", "V", "V", "V", "C", "C", "C", "C", "V", "V", "V", "V"], "cartesian_positions_angstrom": [[7.49, 5.063, -16.539], [3.594, 11.019, -16.502], [7.218, 2.347, -16.204], [3.276, 8.265, -16.178], [0.84, 11.556, -15.673], [4.744, 5.657, -15.687], [4.359, 2.925, -15.538], [0.38, 8.821, -15.493], [5.053, 7.606, -15.377], [3.04, 4.616, -15.398], [7.001, 10.531, -15.269], [1.111, 1.679, -15.276], [1.792, 6.254, -15.199], [5.714, 0.334, -14.908], [1.386, 3.622, -14.875], [5.315, 9.494, -14.816], [4.083, 11.133, -14.536], [0.225, 5.317, -14.564], [6.084, 2.28, -14.545], [2.064, 8.061, -14.438], [6.83, 6.966, -14.375], [2.913, 1.071, -14.166], [2.538, 10.018, -14.117], [6.631, 4.119, -14.037], [4.018, 7.516, -13.686], [0.044, 1.677, -13.591], [3.57, 4.304, -13.537], [7.412, 10.354, -13.398], [5.291, 5.697, -13.133], [4.88, 2.162, -12.954], [1.463, 11.618, -12.783], [6.01, 8.564, -12.647], [1.902, 2.989, -12.631], [2.026, 8.302, -12.595], [6.099, 0.232, -12.451], [7.55, 3.67, -11.515], [3.752, 0.132, -11.455], [0.028, 7.782, -11.309], [4.073, 7.935, -11.122], [3.964, 3.96, -11.084], [0.048, 11.753, -10.861], [-0.013, 5.731, -9.969], [3.929, 9.973, -9.841], [3.912, 1.95, -9.724], [7.817, 2.024, -9.654], [0.037, 9.673, -9.682], [3.941, 5.95, -9.693], [1.903, 5.898, -8.359], [5.953, 5.877, -8.337], [5.872, 9.833, -8.322], [2.018, 9.832, -8.292], [1.946, 1.998, -8.262], [5.857, 1.926, -8.242], [5.893, -0.034, -6.938], [5.898, 3.926, -6.964], [5.898, 7.852, -6.989], [1.967, 11.8, -6.962], [1.961, 3.964, -6.96], [1.967, 7.853, -6.978], [0.0, 0.0, -5.61], [0.0, 3.931, -5.61], [0.0, 7.862, -5.61], [3.93, 11.792, -5.61], [3.93, 3.931, -5.61], [3.93, 7.862, -5.61], [0.0, 1.965, -4.171], [0.0, 5.896, -4.171], [0.0, 9.827, -4.171], [3.93, 1.965, -4.171], [3.93, 5.896, -4.171], [3.93, 9.827, -4.171], [5.896, 1.965, -2.731], [5.896, 5.896, -2.731], [5.896, 9.827, -2.731], [1.965, 1.965, -2.731], [1.965, 5.896, -2.731], [1.965, 9.827, -2.731], [5.896, 0.0, -1.39], [5.896, 3.931, -1.39], [5.896, 7.862, -1.39], [1.965, 11.792, -1.39], [1.965, 3.931, -1.39], [1.965, 7.862, -1.39], [0.0, 0.0, -0.048], [0.0, 3.931, -0.048], [0.0, 7.862, -0.048], [3.93, 11.792, -0.048], [3.93, 3.931, -0.048], [3.93, 7.862, -0.048], [0.0, 1.965, 1.39], [0.0, 5.896, 1.39], [0.0, 9.827, 1.39], [3.93, 1.965, 1.39], [3.93, 5.896, 1.39], [3.93, 9.827, 1.39], [5.896, 1.965, 2.83], [5.896, 5.896, 2.83], [5.896, 9.827, 2.83], [1.965, 1.965, 2.83], [1.965, 5.896, 2.83], [1.965, 9.827, 2.83], [5.896, 0.0, 4.172], [5.896, 3.931, 4.172], [5.896, 7.862, 4.172], [1.965, 11.792, 4.172], [1.965, 3.931, 4.172], [1.965, 7.862, 4.172], [0.0, 0.0, 5.513], [0.0, 3.931, 5.513], [0.0, 7.862, 5.513], [3.93, 11.792, 5.513], [3.93, 3.931, 5.513], [3.93, 7.862, 5.513], [0.015, 1.951, 6.938], [-0.02, 5.89, 6.964], [0.054, 9.833, 6.944], [3.936, 1.965, 6.942], [3.891, 5.889, 6.982], [3.915, 9.846, 6.963], [5.932, 9.887, 8.31], [5.906, 1.946, 8.356], [5.874, 5.856, 8.394], [1.977, 1.955, 8.375], [1.918, 5.857, 8.435], [1.971, 9.908, 8.458], [5.836, 7.919, 9.621], [6.016, 11.787, 9.715], [1.921, 7.879, 9.761], [5.894, 3.874, 9.735], [1.885, 3.866, 9.772], [2.004, 0.08, 9.862], [7.756, 8.15, 10.947], [3.886, 3.538, 11.017], [3.918, 7.821, 11.035], [4.083, 11.687, 11.073], [7.799, 3.435, 11.145], [0.008, 0.613, 11.273], [3.948, 5.575, 12.358], [7.578, 10.13, 12.536], [3.381, 9.815, 12.814], [5.238, 1.144, 12.931], [6.837, 7.362, 13.071], [2.199, 1.746, 13.18], [7.573, 2.237, 13.475], [0.576, 4.718, 13.49], [4.334, 7.692, 13.593], [4.46, 3.311, 13.695], [1.565, 11.229, 13.758], [5.911, 5.269, 13.878], [1.287, 8.628, 13.954], [6.742, 11.712, 14.393], [2.764, 5.833, 14.469], [6.507, 9.208, 14.718], [2.227, 3.432, 14.886], [3.802, 0.835, 15.025], [7.852, 6.586, 15.243], [3.541, 9.815, 15.352], [7.311, 3.796, 15.612], [4.096, 2.676, 15.606], [2.277, 11.452, 15.607], [0.328, 8.51, 15.68], [0.932, 1.297, 15.693], [6.189, 5.533, 15.769], [4.905, 7.165, 15.833], [4.536, 4.511, 16.202], [0.672, 10.421, 16.147], [5.272, 9.084, 16.305], [7.221, 0.232, 16.305], [3.286, 6.116, 16.375], [1.229, 3.166, 16.491], [5.962, 1.9, 16.431], [2.127, 7.818, 16.474], [5.556, 10.984, 16.789], [1.623, 5.107, 16.946], [6.972, 8.397, 17.284], [2.999, 2.466, 17.293], [2.78, 11.61, 17.543], [6.724, 5.701, 17.653], [4.165, 9.008, 17.993], [0.194, 3.093, 18.128], [3.729, 6.283, 18.318], [7.631, 0.352, 18.261], [2.521, 7.952, 18.482], [6.402, 2.011, 18.455], [4.498, 10.894, 18.495], [0.561, 4.995, 18.619], [5.17, 3.658, 18.679], [1.246, 9.557, 18.674], [4.823, 0.994, 19.034], [0.936, 6.912, 19.068], [5.503, 5.567, 19.224], [1.575, 11.466, 19.158], [7.501, 8.518, 19.218], [3.56, 2.626, 19.223], [6.286, 10.197, 19.418], [2.372, 4.312, 19.463], [5.854, 7.468, 19.718], [1.899, 1.565, 19.688], [7.218, 4.883, 20.195], [3.303, 10.751, 20.109], [3.049, 8.089, 20.453], [6.95, 2.17, 20.432], [4.447, 5.497, 20.919], [0.507, 11.373, 20.869], [4.015, 2.741, 21.166], [0.106, 8.646, 21.165], [2.805, 4.43, 21.403], [6.738, 10.328, 21.371], [4.782, 7.389, 21.41], [0.822, 1.473, 21.374], [5.441, 0.152, 21.524], [1.528, 6.056, 21.579], [5.14, 9.287, 21.889], [1.205, 3.363, 21.925], [5.782, 2.039, 22.076], [1.869, 7.95, 22.107], [7.783, 5.024, 22.101], [3.844, 10.89, 22.04], [6.57, 6.735, 22.345], [2.657, 0.789, 22.232], [6.144, 3.94, 22.531], [2.216, 9.839, 22.585]]}, "structure_relaxed_in_r2scan": {"lattice_angstrom": [[7.861, 0.0, 0.0], [0.0, 11.792, 0.0], [-0.009, -3.706, 39.513]], "species": ["V", "V", "V", "V", "V", "V", "V", "V", "C", "C", "C", "C", "V", "V", "V", "V", "C", "C", "C", "C", "V", "V", "V", "V", "V", "V", "V", "V", "P", "V", "P", "P", "P", "P", "P", "Ga", "Ga", "Ga", "Ga", "Ga", "Ga", "As", "As", "As", "As", "As", "As", "Ga", "Ga", "Ga", "Ga", "Ga", "Ga", "P", "P", "P", "P", "P", "P", "Ga", "Ga", "Ga", "Ga", "Ga", "Ga", "As", "As", "As", "As", "As", "As", "Ga", "Ga", "Ga", "Ga", "Ga", "Ga", "P", "P", "P", "P", "P", "P", "Ga", "Ga", "Ga", "Ga", "Ga", "Ga", "As", "As", "As", "As", "As", "As", "Ga", "Ga", "Ga", "Ga", "Ga", "Ga", "P", "P", "P", "P", "P", "P", "Ga", "Ga", "Ga", "Ga", "Ga", "Ga", "As", "As", "As", "As", "As", "As", "Ga", "Ga", "Ga", "Ga", "Ga", "Ga", "P", "P", "P", "P", "P", "P", "Ga", "Ga", "Ga", "Ga", "Ga", "Ga", "As", "As", "As", "As", "As", "As", "V", "As", "V", "V", "V", "V", "V", "V", "V", "V", "V", "V", "V", "V", "V", "C", "C", "C", "V", "C", "V", "V", "V", "C", "C", "C", "C", "V", "V", "V", "V", "V", "V", "V", "V", "V", "V", "V", "V", "C", "C", "C", "C", "V", "V", "V", "V", "C", "C", "C", "C", "V", "V", "V", "V", "V", "V", "V", "V", "V", "V", "V", "V", "C", "C", "C", "C", "V", "V", "V", "V", "C", "C", "C", "C", "V", "V", "V", "V"], "cartesian_positions_angstrom": [[7.498, 5.057, -16.547], [3.61, 10.999, -16.518], [7.233, 2.343, -16.211], [3.288, 8.307, -16.188], [0.864, 11.549, -15.7], [4.759, 5.657, -15.693], [4.362, 2.927, -15.546], [0.371, 8.825, -15.484], [5.044, 7.622, -15.406], [3.056, 4.607, -15.381], [7.012, 10.535, -15.274], [1.125, 1.68, -15.304], [1.818, 6.257, -15.192], [5.73, 0.343, -14.966], [1.373, 3.638, -14.922], [5.326, 9.504, -14.813], [4.102, 11.143, -14.552], [0.234, 5.328, -14.576], [6.104, 2.303, -14.562], [2.086, 8.095, -14.482], [6.847, 6.961, -14.401], [2.931, 1.061, -14.211], [2.533, 10.07, -14.141], [6.636, 4.14, -14.013], [4.02, 7.565, -13.694], [0.054, 1.644, -13.623], [3.566, 4.336, -13.504], [7.446, 10.461, -13.391], [5.288, 5.734, -13.145], [4.844, 2.172, -13.015], [1.535, 11.654, -12.724], [6.055, 8.622, -12.674], [1.857, 3.012, -12.685], [2.024, 8.306, -12.631], [6.104, 0.297, -12.47], [7.493, 3.698, -11.522], [3.775, 0.154, -11.414], [0.024, 7.759, -11.336], [4.099, 7.922, -11.145], [3.974, 3.938, -11.061], [0.049, 11.725, -10.87], [-0.002, 5.732, -9.93], [3.932, 9.961, -9.841], [3.884, 1.943, -9.685], [7.801, 2.012, -9.682], [0.049, 9.648, -9.681], [3.942, 5.947, -9.692], [1.906, 5.904, -8.344], [5.959, 5.88, -8.33], [5.884, 9.822, -8.326], [2.02, 9.826, -8.286], [1.911, 2.0, -8.255], [5.861, 1.931, -8.245], [5.895, -0.032, -6.939], [5.897, 3.928, -6.954], [5.896, 7.851, -6.977], [1.961, 11.798, -6.953], [1.957, 3.964, -6.949], [1.972, 7.854, -6.962], [0.0, 0.0, -5.61], [0.0, 3.931, -5.61], [0.0, 7.862, -5.61], [3.93, 11.792, -5.61], [3.93, 3.931, -5.61], [3.93, 7.862, -5.61], [0.0, 1.965, -4.171], [0.0, 5.896, -4.171], [0.0, 9.827, -4.171], [3.93, 1.965, -4.171], [3.93, 5.896, -4.171], [3.93, 9.827, -4.171], [5.896, 1.965, -2.731], [5.896, 5.896, -2.731], [5.896, 9.827, -2.731], [1.965, 1.965, -2.731], [1.965, 5.896, -2.731], [1.965, 9.827, -2.731], [5.896, 0.0, -1.39], [5.896, 3.931, -1.39], [5.896, 7.862, -1.39], [1.965, 11.792, -1.39], [1.965, 3.931, -1.39], [1.965, 7.862, -1.39], [0.0, 0.0, -0.048], [0.0, 3.931, -0.048], [0.0, 7.862, -0.048], [3.93, 11.792, -0.048], [3.93, 3.931, -0.048], [3.93, 7.862, -0.048], [0.0, 1.965, 1.39], [0.0, 5.896, 1.39], [0.0, 9.827, 1.39], [3.93, 1.965, 1.39], [3.93, 5.896, 1.39], [3.93, 9.827, 1.39], [5.896, 1.965, 2.83], [5.896, 5.896, 2.83], [5.896, 9.827, 2.83], [1.965, 1.965, 2.83], [1.965, 5.896, 2.83], [1.965, 9.827, 2.83], [5.896, 0.0, 4.172], [5.896, 3.931, 4.172], [5.896, 7.862, 4.172], [1.965, 11.792, 4.172], [1.965, 3.931, 4.172], [1.965, 7.862, 4.172], [0.0, 0.0, 5.513], [0.0, 3.931, 5.513], [0.0, 7.862, 5.513], [3.93, 11.792, 5.513], [3.93, 3.931, 5.513], [3.93, 7.862, 5.513], [0.01, 1.95, 6.936], [-0.01, 5.887, 6.952], [0.056, 9.831, 6.942], [3.931, 1.962, 6.942], [3.901, 5.887, 6.98], [3.921, 9.848, 6.972], [5.943, 9.864, 8.329], [5.904, 1.933, 8.364], [5.888, 5.835, 8.395], [1.969, 1.939, 8.387], [1.924, 5.841, 8.438], [1.971, 9.899, 8.469], [5.86, 7.887, 9.631], [6.026, 11.773, 9.723], [1.933, 7.861, 9.755], [5.9, 3.863, 9.74], [1.885, 3.852, 9.781], [1.993, 0.076, 9.876], [7.779, 8.107, 10.979], [3.9, 3.521, 11.014], [3.927, 7.833, 11.037], [4.084, 11.719, 11.092], [7.794, 3.388, 11.16], [0.004, 0.596, 11.316], [3.934, 5.56, 12.314], [7.55, 10.106, 12.555], [3.424, 9.854, 12.832], [5.222, 1.207, 12.91], [6.821, 7.38, 13.125], [2.187, 1.725, 13.207], [7.575, 2.234, 13.556], [0.557, 4.72, 13.482], [4.308, 7.685, 13.562], [4.421, 3.369, 13.699], [1.549, 11.216, 13.774], [5.872, 5.291, 13.866], [1.371, 8.685, 13.962], [6.702, 11.765, 14.402], [2.785, 5.878, 14.436], [6.536, 9.216, 14.742], [2.244, 3.432, 14.887], [3.826, 0.824, 15.027], [7.836, 6.604, 15.287], [3.525, 9.811, 15.373], [7.306, 3.829, 15.611], [4.091, 2.669, 15.604], [2.263, 11.454, 15.602], [0.351, 8.508, 15.67], [0.915, 1.306, 15.726], [6.157, 5.539, 15.756], [4.915, 7.172, 15.854], [4.535, 4.5, 16.214], [0.656, 10.421, 16.162], [5.285, 9.094, 16.303], [7.201, 0.239, 16.303], [3.287, 6.115, 16.354], [1.227, 3.17, 16.496], [5.933, 1.919, 16.441], [2.13, 7.834, 16.492], [5.535, 10.997, 16.772], [1.611, 5.127, 16.908], [6.993, 8.417, 17.3], [2.99, 2.489, 17.301], [2.755, 11.613, 17.53], [6.714, 5.71, 17.638], [4.188, 9.006, 18.008], [0.207, 3.096, 18.13], [3.741, 6.276, 18.303], [7.623, 0.356, 18.263], [2.522, 7.946, 18.47], [6.387, 2.003, 18.444], [4.494, 10.9, 18.477], [0.556, 4.998, 18.595], [5.199, 3.658, 18.683], [1.277, 9.572, 18.671], [4.785, 1.002, 19.035], [0.909, 6.916, 19.038], [5.504, 5.572, 19.225], [1.574, 11.483, 19.171], [7.514, 8.544, 19.222], [3.559, 2.65, 19.229], [6.283, 10.215, 19.404], [2.368, 4.331, 19.441], [5.846, 7.479, 19.687], [1.887, 1.577, 19.679], [7.225, 4.888, 20.179], [3.314, 10.772, 20.103], [3.046, 8.076, 20.425], [6.936, 2.157, 20.416], [4.455, 5.488, 20.924], [0.522, 11.365, 20.886], [3.984, 2.739, 21.174], [0.088, 8.631, 21.162], [2.783, 4.423, 21.386], [6.73, 10.305, 21.354], [4.775, 7.383, 21.38], [0.805, 1.476, 21.36], [5.468, 0.142, 21.528], [1.544, 6.06, 21.561], [5.103, 9.279, 21.865], [1.157, 3.378, 21.896], [5.77, 2.046, 22.064], [1.873, 7.962, 22.078], [7.779, 5.046, 22.096], [3.846, 10.903, 22.026], [6.572, 6.738, 22.31], [2.656, 0.794, 22.214], [6.123, 3.948, 22.498], [2.194, 9.848, 22.536]]}}], "notes_on_the_results": {"notes": ["in cells 1, 2 and 3 the two interfaces together are rich in the semiconductor's anions, as the search could choose among a face's endings and add atoms; a real contact with fewer to draw on could have another barrier", "the search could add or remove atoms at the chemical potentials given, as if from a reservoir, and the interface energy includes what that gained; had the two crystals been their only source, with pure elements left over or the alloy's proportions shifted, the same cells would give 1.90 J/m², or less if those elements reacted in turn", "along (001) this ordered alloy is a stack of pure planes, and the search tried only three of each face's four endings, so which parent compound's layer meets the contact, and a surplus of up to a plane, may come from that limit or from only a slight preference"]}, "run_times": ["structure search with the learned potential PET-MAD, 4 runs (222 to 272 atoms): 951 to 1,205 s each on 16 vCPUs (AMD EPYC, Intel Xeon).", "r²SCAN relaxation in our DFT code, 3 runs (222 to 260 atoms): 199 to 1,253 s each on 60 vCPUs (AMD EPYC, Intel Xeon).", "r²SCAN single point in our DFT code (254 atoms): 1,104 s on 60 vCPUs (Intel Xeon).", "r²SCAN single point in our DFT code, 2 runs (222 to 260 atoms): 141 to 190 s each on 60 vCPUs (AMD EPYC)."]}